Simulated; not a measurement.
{"formula": "BaMo6Te8", "space_group": "R-3", "property": "electric field gradients and quadrupole couplings", "method": {"name": "r²SCAN+rVV10", "program": "dft", "known_error": "In our tests on 74 crystals, 83 quadrupole couplings of various elements lay typically 10% from the measured ones, and within 25% four times in five, though small ones can be far off."}, "notes": ["The gradients are for atoms at rest. Vzz is the tensor's principal value of largest size. A coupling is the size of eQVzz/h, for the isotope's tabulated quadrupole moment Q (Stone, IAEA, INDC(NDS)-0833, 2021). A site's number counts its element's sites in the structure's order.", "Spin–orbit coupling is left out, which can move the gradients at and beside Te. In our tests it moved some heavy elements' by next to nothing, and Bi's in Bi₂Se₃ by over half."], "caution": "Some of these results are doubtful; see the notes after them.", "structure": {"cell": {"a": 10.194, "c": 13.124}, "sites": [["Ba", "3a", 0, 0, 0], ["Mo", "18f", 0.0069, 0.1556, 0.4155], ["Te", "6c", 0, 0, 0.2484], ["Te", "18f", 0.006, 0.3585, 0.2494]], "relaxed_in": "r²SCAN+rVV10", "starting_structure": "a guess, made by putting other elements into another crystal's structure, and relaxing or resizing it with learned potentials"}, "values": {"sites": {"Ba": {"Vzz_1e21_V_per_m2": -6.35, "asymmetry": 0.0, "Vzz_axis": "along c (towards a neighbouring Te)", "isotope": "137Ba", "quadrupole_coupling_size_MHz": 36.2, "highest_NQR_line_MHz": 18.1}, "Mo": {"Vzz_1e21_V_per_m2": -3.43, "asymmetry": 0.65, "isotope": "95Mo", "quadrupole_coupling_size_MHz": 1.83, "highest_NQR_line_MHz": 0.512}, "Te1": {"Vzz_1e21_V_per_m2": -5.38, "asymmetry": 0.0}, "Te2": {"Vzz_1e21_V_per_m2": 14.2, "asymmetry": 0.82}}}, "ground_state": {"method": "r²SCAN+rVV10", "program": "dft", "energy_above_hull_meV_per_atom": 31, "magnetic_order": "none"}, "notes_on_the_results": {"notes": ["At Mo, Te1 and Te2, a coarser mesh of k-points may change the gradient by up to a quarter, or by 0.04 × 10²¹ V/m² where it is small.", "Where the asymmetry is near 1, Vzz's sign and axis say little.", "The remaining notes are on the crystal's structure and ground state.", "The ground state's Fermi level lies about 0.3 eV below a gap of about 0.7 eV, with 2 holes between them for every 15 atoms.", "Spin–orbit coupling takes the ground state's density of states at the Fermi level from 0.42 to 0.31 per eV per atom."]}, "run_times": {"this_property": ["r²SCAN+rVV10 single point with electric field gradients, 2 runs (15 atoms): 22 s (250 k-points) and 34 s (500 k-points) on 16 vCPUs (Intel Xeon)."]}}